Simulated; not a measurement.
{"formula": "Tl2Te3", "space_group": "C2/c", "property": "orbital make-up of the electronic states", "method": {"name": "r²SCAN+rVV10, with Löwdin's projections of the states", "program": "our DFT code", "known_error": "In our tests on 61 crystals, our DFT code and VASP agreed within 0.05 eV on a centre and 1 point on a share nine times in ten, but another choice of orbitals often changes a share by 10 to 60% of itself, and typically moves a centre by 0.1 eV, or by 0.3 for an early metal's d and 0.7 for a metal's p."}, "notes": ["Our DFT code projects the states on free atoms' orbitals, made orthogonal by Löwdin's method, and our own script averages over energy, so counts and shares are approximate.", "A shell's centre is the mean energy of the middle 80% of its filled states, over all its element's atoms, and its marks are the means around their 10% and 90% points. Its count includes its share of the bonds, so a formally empty shell has one too.", "Energies are from the valence-band top, and states are counted down to −17 eV. A shell may have gaps between its marks, so its centre is a mean and needn't be a level. Weight in a distant band can pull a mark far out, and the centre too.", "The shares of the highest filled and the lowest empty state are means over any states that are degenerate with them. Those within 0.3 eV can differ, since a flatter band nearby can outweigh that state.", "The rest of the states lies in shells that aren't named, such as most elements' outer s, or in no orbital, as between the atoms.", "These states are calculated without spin–orbit coupling, which would split Te 5p and Tl 6p.", "The remaining notes are on the crystal's structure and ground state.", "Without spin–orbit coupling, a narrow gap in r²SCAN+rVV10 of a compound of Sb, Te, Hg or Tl can be too wide as well as too narrow.", "With spin–orbit coupling a gap in r²SCAN+rVV10 is usually too narrow, so it needn't be nearer the real one than the gap without."], "caution": "The crystal's structure or ground state is in some doubt; see the notes after the results.", "structure": {"cell": {"a": 13.274, "b": 6.563, "c": 7.997, "beta": 106.7}, "sites": [["Tl", "8f", 0.107, 0.1559, 0.4493], ["Te", "4e", 0, 0.6389, 0.25], ["Te", "8f", 0.1822, 0.3557, 0.0786]], "relaxed_in": "r²SCAN+rVV10", "starting_structure": "a calculated one from the Materials Project"}, "values": {"filled_shells": {"Tl 6s": {"electrons_per_atom": 1.9, "centre_eV": -4.99, "lower_mark_eV": -6.6, "upper_mark_eV": -1.4}, "Tl 6p": {"electrons_per_atom": 1.1, "centre_eV": null, "lower_mark_eV": null, "upper_mark_eV": -0.9}, "Te 5s": {"electrons_per_atom": 1.8, "centre_eV": -10.75, "lower_mark_eV": -12.5, "upper_mark_eV": -6.6}, "Te 5p": {"electrons_per_atom": 4.1, "centre_eV": -2.27, "lower_mark_eV": -5.7, "upper_mark_eV": -0.5}}, "shares_within_0.3_eV_of_the_valence_band_top_percent": {"Te 5p": 87, "Tl 6s": 6, "Tl 6p": 4, "Te 5s": 2, "the rest": 2}, "shares_within_0.3_eV_of_the_conduction_band_bottom_percent": {"Tl 6p": 52, "Te 5p": 37, "Te 5s": 6, "Tl 6s": 2, "the rest": 3}, "shares_of_the_highest_filled_state_percent": {"Te 5p": 85, "Tl 6s": 8, "Tl 6p": 4, "Te 5s": 1, "the rest": 2}, "shares_of_the_lowest_empty_state_percent": {"Tl 6p": 62, "Te 5p": 29, "Te 5s": 5, "Tl 6s": 1, "the rest": 3}}, "ground_state": {"method": "r²SCAN+rVV10", "program": "our DFT code", "energy_above_hull_meV_per_atom": 0, "magnetic_order": "none"}, "notes_on_the_results": {"notes": ["Part of Tl 6p lies far down, among the s bands, which pull its lower mark down to −11.7 eV, and can pull its centre too, which comes out at −4.01 eV, so neither is given as a value.", "The remaining notes are on the crystal's structure and ground state.", "Only estimates put some other structures of this formula higher, so one may still be lower. They rest partly on a stored DFT result in our DFT code's r²SCAN, shifted by a fit to the scale of our DFT code's r²SCAN+rVV10, and partly on a structure that a learned potential relaxed, and DFT didn't."]}, "run_times": {"this_property": ["Our DFT code, r²SCAN+rVV10 single point with density of states (10 atoms, 100 k-points, 800-point k-mesh for the density of states): 45 s on 16 vCPUs (AMD EPYC)."]}}